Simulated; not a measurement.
{"formula": "Ca5Ni17Ge8", "space_group": "Amm2", "property": "electric field gradients and quadrupole couplings", "method": {"name": "r²SCAN", "program": "our DFT code", "known_error": "In our tests on 74 crystals, 83 quadrupole couplings of various elements lay typically 10% from the measured ones, and within 25% four times in five, though small ones can be far off."}, "notes": ["The gradients are for atoms at rest. Vzz is the tensor's principal value of largest size. A coupling is the size of eQVzz/h, for the isotope's tabulated quadrupole moment Q (Stone, IAEA, INDC(NDS)-0833, 2021). A site's number counts its element's sites in the structure's order."], "caution": "Some of these results are doubtful; see the notes after them.", "structure": {"cell": {"a": 3.987, "b": 25.004, "c": 8.922}, "sites": [["Ca", "2a", 0, 0, 0], ["Ca", "4d", 0, 0.1946, 0.2344], ["Ca", "4e", 0.5, 0.105, 0.5056], ["Ni", "2b", 0.5, 0, 0.2901], ["Ni", "4d", 0, 0.0486, 0.6963], ["Ni", "4d", 0, 0.0631, 0.2687], ["Ni", "4d", 0, 0.1118, 0.0187], ["Ni", "4d", 0, 0.2015, 0.576], ["Ni", "4d", 0, 0.2137, 0.9181], ["Ni", "4e", 0.5, 0.0848, 0.8533], ["Ni", "4e", 0.5, 0.1658, 0.0037], ["Ni", "4e", 0.5, 0.1983, 0.747], ["Ge", "2a", 0, 0, 0.4594], ["Ge", "2b", 0.5, 0, 0.738], ["Ge", "4d", 0, 0.1378, 0.7643], ["Ge", "4e", 0.5, 0.085, 0.1459], ["Ge", "4e", 0.5, 0.2402, 0.499]], "relaxed_in": "r²SCAN", "starting_structure": "a calculated one from the Materials Project"}, "values": {"sites": {"Ca1": {"Vzz_1e21_V_per_m2": 2.47, "asymmetry": 0.34, "Vzz_axis": "along a", "isotope": "43Ca", "quadrupole_coupling_size_MHz": 2.44, "highest_NQR_line_MHz": 0.516}, "Ca2": {"Vzz_1e21_V_per_m2": -3.67, "asymmetry": 0.66, "Vzz_axis": "at 26° to its shortest bond (to Ni)", "isotope": "43Ca", "quadrupole_coupling_size_MHz": 3.62, "highest_NQR_line_MHz": 0.74}, "Ca3": {"Vzz_1e21_V_per_m2": 1.69, "asymmetry": 0.75, "Vzz_axis": "at 44° to its shortest bond (to Ni)", "isotope": "43Ca", "quadrupole_coupling_size_MHz": 1.67, "highest_NQR_line_MHz": 0.336}, "Ni1": {"Vzz_1e21_V_per_m2": -1.67, "asymmetry": 0.71, "isotope": "61Ni", "quadrupole_coupling_size_MHz": 6.55, "highest_NQR_line_MHz": 3.54}, "Ni2": {"Vzz_1e21_V_per_m2": 1.87, "asymmetry": 0.08, "isotope": "61Ni", "quadrupole_coupling_size_MHz": 7.33, "highest_NQR_line_MHz": 3.67}, "Ni3": {"Vzz_1e21_V_per_m2": 1.18, "asymmetry": 0.92, "isotope": "61Ni", "quadrupole_coupling_size_MHz": 4.63, "highest_NQR_line_MHz": 2.62}, "Ni4": {"Vzz_1e21_V_per_m2": 0.53, "asymmetry": 0.3, "isotope": "61Ni", "quadrupole_coupling_size_MHz": 2.08, "highest_NQR_line_MHz": 1.05}, "Ni5": {"Vzz_1e21_V_per_m2": 2.24, "asymmetry": 0.27, "isotope": "61Ni", "quadrupole_coupling_size_MHz": 8.76, "highest_NQR_line_MHz": 4.43}, "Ni6": {"Vzz_1e21_V_per_m2": -1.17, "asymmetry": 0.88, "isotope": "61Ni", "quadrupole_coupling_size_MHz": 4.58, "highest_NQR_line_MHz": 2.57}, "Ni7": {"Vzz_1e21_V_per_m2": 2.58, "asymmetry": 0.24, "isotope": "61Ni", "quadrupole_coupling_size_MHz": 10.1, "highest_NQR_line_MHz": 5.1}, "Ni8": {"Vzz_1e21_V_per_m2": -1.52, "asymmetry": 0.97, "isotope": "61Ni", "quadrupole_coupling_size_MHz": 5.95, "highest_NQR_line_MHz": 3.41}, "Ni9": {"Vzz_1e21_V_per_m2": 2.42, "asymmetry": 0.01, "isotope": "61Ni", "quadrupole_coupling_size_MHz": 9.48, "highest_NQR_line_MHz": 4.74}, "Ge1": {"Vzz_1e21_V_per_m2": 9.22, "asymmetry": 0.13, "isotope": "73Ge", "quadrupole_coupling_size_MHz": 43.7, "highest_NQR_line_MHz": 7.27}, "Ge2": {"Vzz_1e21_V_per_m2": 14.5, "asymmetry": 0.23, "isotope": "73Ge", "quadrupole_coupling_size_MHz": 68.9, "highest_NQR_line_MHz": 11.4}, "Ge3": {"Vzz_1e21_V_per_m2": 7.92, "asymmetry": 0.71, "isotope": "73Ge", "quadrupole_coupling_size_MHz": 37.5, "highest_NQR_line_MHz": 5.99}, "Ge4": {"Vzz_1e21_V_per_m2": 11.1, "asymmetry": 0.34, "isotope": "73Ge", "quadrupole_coupling_size_MHz": 52.5, "highest_NQR_line_MHz": 8.67}, "Ge5": {"Vzz_1e21_V_per_m2": 10.2, "asymmetry": 0.44, "isotope": "73Ge", "quadrupole_coupling_size_MHz": 48.3, "highest_NQR_line_MHz": 7.92}}}, "ground_state": {"method": "r²SCAN", "program": "our DFT code", "energy_above_hull_meV_per_atom": 0, "magnetic_order": "none"}, "notes_on_the_results": {"notes": ["The gradient at Ni1, Ni2, Ni3, Ni4, Ni5, Ni6, Ni7, Ni8 and Ni9 is less sure than the known error says. In our repeats of gradients over 0.3 × 10²¹ V/m² that passed our other checks, our DFT code's and VASP's sizes differed by over a quarter at 17 of 48 sites of Ni and 12 of 44 of Ir, against 4% of all others.", "At Ni1, Ni2, Ni3, Ni4, Ni5, Ni6, Ni7, Ni8, Ni9, Ge1, Ge2, Ge3, Ge4 and Ge5, a coarser mesh of k-points may change the gradient by up to a quarter, or by 0.04 × 10²¹ V/m² where it is small.", "Where the asymmetry is near 1, Vzz's sign and axis say little."]}, "run_times": {"this_property": ["Our DFT code, r²SCAN single point with electric field gradients, 2 runs (30 atoms): 60 s (128 k-points) and 89 s (264 k-points) on 16 vCPUs (AMD EPYC)."]}}